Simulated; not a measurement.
{"material": "amorphous Si₆₂Y₃₈ oxynitride with 37% N", "family": "silicate glasses and oxynitrides", "design": {"base": "Si", "second": "Y", "second_percent": 38, "third": null, "third_percent": 0, "fourth": null, "fourth_percent": 0, "nitrogen": 37}, "nominal_atomic_percent": {"N": 22.36, "O": 38.07, "Si": 24.53, "Y": 15.04}, "method": "One cell of this glass, which learned potentials quenched from the melt and DFT then relaxed. One cell's values scatter about the glass's. Springs kept the hot anions from pairing. So fast a quench leaves more disorder than a real glass has, and the composition may really crystallise or unmix. VASP then calculated the cells in r²SCAN+rVV10 at one k-point, without spin. A cell counts as relaxed if no force is over 0.15 eV/Å. A learned potential proposes how the ions follow a strain or a field, and directions in which it slides are pinned. That can leave one cell's modulus a fifth too high. The moduli are Voigt's averages, an upper bound. Neighbours are counted within 1.32 times the cation's usual distance to its three nearest anions, and their means are over the cations. The mean bond length averages each kind of bond's median. The formation energy is from the elements' crystals and molecules, whose runs had their own cutoff and k-meshes, with no correction. The electrons' responses are plain r²SCAN's. The spectrum is of independent electrons on a finer mesh, with the empty bands raised by HSE06's shift. Tauc's line is fitted where α is 30,000 to 200,000 per cm, and no gap is given where it ends well below the cells' lowest transitions. The index is at 633 nm, from ε∞ in a finite field, with that spectrum's dispersion.", "check_against_measurements": {"summary": "Against measurements on dense films and bulk glasses of oxides and oxynitrides, this method's mean error, and its root-mean-square error in a change, were: density 1% low and 5% (45 cases); Young's modulus 18% low and 21% (29 cases); index 1% high and 3% (34 cases); dielectric constant κ 3% low and 37% (76 cases); Tauc gap 13% low and 23% (31 cases, and 1 with no value). Over amorphous materials of all sorts, they were 1% high and 2% for 50 bond lengths, and 1% high and 13% for 53 coordination numbers. No formation energy or thermal conductivity was compared.", "properties": {"density": {"bar": "met", "least_change_taken_as_resolved": "12%"}, "Young's modulus": {"bar": "missed, with an error in a change of 21% (23% among films), against a bar of 11% and 64% for predicting no change", "least_change_taken_as_resolved": "26%"}, "refractive index": {"bar": "missed, with an error in a change of 4.1% among films, against a bar of 3.5% and 19% for predicting no change", "least_change_taken_as_resolved": "7%"}, "dielectric constant κ": {"bar": "missed, with an error in a change of 37% (45% among films), against a bar of 15% and 90% for predicting no change", "least_change_taken_as_resolved": "45%"}, "Tauc gap": {"bar": "missed, with an error in a change of 23%, against a bar of 9% and 39% for predicting no change", "least_change_taken_as_resolved": "26%"}, "mean bond length": {"bar": "missed, with an error in a change of 2.7% among films, against a bar of 2% and 22% for predicting no change", "least_change_taken_as_resolved": "4%"}, "mean coordination number": {"bar": "missed, with an error in a change of 13% (15% among films), against a bar of 10% and 69% for predicting no change", "least_change_taken_as_resolved": "17%"}}}, "atoms_in_the_cell": {"N": 21, "O": 37, "Si": 23, "Y": 15}, "density_g_per_cm3": 3.98, "youngs_modulus_gpa": 135.241, "mean_coordination": 5.105, "mean_bond_length_angstrom": 2.057, "formation_energy_ev_per_atom": -2.626, "static_dielectric_constant": 13.286, "refractive_index": 1.928, "tauc_gap_ev": 4.908, "bulk_modulus_gpa": 106.975, "shear_modulus_gpa": 52.447, "electronic_dielectric_constant": 3.618, "hse06_gap_between_levels_at_gamma_ev": 4.8, "failures": [], "structure_from_the_learned_potential": {"cubic_cell_side_angstrom": 10.637, "positions_angstrom": {"N": [[4.833, 7.666, 9.113], [0.737, 2.058, 7.595], [4.719, 5.608, 7.316], [6.159, 3.13, 7.025], [4.381, 8.647, 6.379], [0.982, 5.434, 9.313], [3.015, 8.117, 3.425], [4.837, 8.448, 1.303], [8.811, 0.524, 9.417], [6.178, 9.93, 10.0], [8.703, 8.84, 8.026], [1.68, 4.353, 0.998], [10.422, 6.862, 7.066], [3.151, 5.439, 2.838], [3.076, 10.559, 1.944], [4.493, 3.34, 1.539], [0.943, 6.749, 4.377], [2.567, 2.798, 9.537], [0.513, 9.113, 3.025], [8.926, 6.285, 9.279], [9.767, 6.055, 0.983]], "O": [[1.512, 9.322, 5.627], [7.535, 6.803, 6.969], [0.38, 9.94, 8.53], [3.269, 3.254, 6.9], [4.533, 3.882, 4.925], [1.193, 4.718, 6.822], [6.029, 5.259, 9.73], [3.45, 9.897, 9.989], [9.347, 3.907, 2.807], [9.835, 1.494, 1.479], [8.096, 1.486, 6.093], [9.815, 0.245, 4.353], [3.405, 6.289, 5.291], [0.141, 3.164, 5.186], [3.529, 5.415, 9.884], [5.395, 0.746, 5.583], [6.524, 0.449, 7.812], [2.397, 2.797, 3.182], [6.101, 0.932, 1.746], [9.228, 3.857, 7.2], [7.631, 5.973, 2.813], [9.495, 8.35, 5.14], [6.785, 9.173, 5.586], [5.427, 6.805, 3.634], [5.046, 9.8, 3.685], [2.423, 7.072, 7.527], [6.668, 2.081, 9.917], [7.586, 4.394, 0.927], [1.9, 8.239, 0.555], [8.273, 8.947, 3.073], [7.288, 7.425, 0.623], [3.199, 0.804, 7.763], [7.009, 2.711, 3.634], [9.505, 8.697, 10.613], [9.581, 3.709, 9.986], [9.062, 5.784, 4.99], [1.125, 0.231, 0.392]], "Si": [[8.678, 5.086, 1.977], [4.796, 8.882, 10.277], [3.84, 6.645, 3.752], [6.542, 1.537, 6.57], [1.512, 8.419, 4.247], [0.094, 3.403, 6.81], [9.559, 9.627, 9.242], [2.968, 3.919, 2.027], [9.666, 9.359, 3.775], [10.24, 6.826, 5.349], [3.884, 6.997, 6.669], [4.783, 5.978, 9.016], [8.772, 7.236, 0.097], [4.754, 3.96, 6.542], [2.462, 2.216, 7.935], [1.11, 6.075, 7.746], [8.906, 7.165, 7.784], [5.294, 9.701, 5.311], [2.285, 9.788, 0.595], [10.102, 5.237, 10.051], [3.945, 9.244, 2.542], [2.252, 4.402, 10.065], [7.109, 0.585, 9.37]], "Y": [[5.012, 2.08, 3.463], [1.338, 6.669, 1.881], [7.56, 4.002, 8.848], [4.517, 1.626, 0.13], [7.405, 7.244, 4.6], [0.847, 0.884, 2.654], [2.423, 9.5, 7.654], [6.832, 9.491, 1.577], [9.795, 0.114, 6.561], [7.883, 2.324, 1.653], [6.431, 8.682, 7.802], [2.181, 4.344, 4.785], [5.817, 5.724, 1.424], [8.552, 3.567, 4.899], [0.093, 1.783, 9.998]]}}, "structure_relaxed_by_dft": {"cubic_cell_side_angstrom": 10.614, "positions_angstrom": {"N": [[4.793, 7.669, 9.067], [0.763, 2.042, 7.589], [4.695, 5.593, 7.308], [6.156, 3.127, 7.006], [4.37, 8.631, 6.348], [0.986, 5.425, 9.302], [3.007, 8.108, 3.423], [4.813, 8.444, 1.293], [8.785, 0.533, 9.455], [6.152, 9.913, 9.97], [8.678, 8.833, 8.024], [1.655, 4.308, 0.995], [10.392, 6.855, 7.062], [3.153, 5.436, 2.804], [3.058, 10.547, 1.948], [4.486, 3.332, 1.522], [0.951, 6.736, 4.388], [2.61, 2.809, 9.501], [0.514, 9.058, 3.002], [8.908, 6.275, 9.272], [9.742, 6.047, 1.0]], "O": [[1.49, 9.339, 5.618], [7.507, 6.793, 6.965], [0.378, 9.914, 8.531], [3.265, 3.24, 6.847], [4.555, 3.905, 4.898], [1.187, 4.703, 6.808], [6.021, 5.263, 9.71], [3.432, 9.892, 9.972], [9.353, 3.886, 2.792], [9.824, 1.504, 1.489], [8.092, 1.469, 6.059], [9.773, 0.23, 4.301], [3.403, 6.278, 5.272], [0.164, 3.13, 5.169], [3.53, 5.425, 9.907], [5.388, 0.759, 5.565], [6.533, 0.451, 7.791], [2.413, 2.786, 3.186], [6.085, 0.92, 1.736], [9.216, 3.829, 7.183], [7.598, 5.92, 2.825], [9.474, 8.346, 5.142], [6.786, 9.168, 5.571], [5.416, 6.816, 3.613], [5.039, 9.793, 3.672], [2.408, 7.059, 7.504], [6.64, 2.091, 9.887], [7.57, 4.374, 0.92], [1.881, 8.226, 0.532], [8.256, 8.865, 3.051], [7.249, 7.394, 0.632], [3.228, 0.794, 7.744], [7.001, 2.707, 3.616], [9.464, 8.684, 0.003], [9.554, 3.703, 9.97], [9.043, 5.767, 4.983], [1.11, 0.247, 0.394]], "Si": [[8.662, 5.063, 1.977], [4.776, 8.871, 10.249], [3.833, 6.635, 3.734], [6.54, 1.537, 6.547], [1.508, 8.407, 4.247], [0.107, 3.369, 6.796], [9.53, 9.622, 9.25], [2.961, 3.905, 2.015], [9.644, 9.312, 3.739], [10.219, 6.808, 5.349], [3.872, 6.986, 6.653], [4.767, 5.979, 9.003], [8.738, 7.216, 0.115], [4.757, 3.959, 6.519], [2.479, 2.208, 7.909], [1.098, 6.059, 7.732], [8.879, 7.158, 7.783], [5.287, 9.69, 5.296], [2.264, 9.78, 0.601], [10.088, 5.228, 10.047], [3.935, 9.235, 2.536], [2.258, 4.397, 10.05], [7.091, 0.589, 9.357]], "Y": [[5.004, 2.077, 3.444], [1.32, 6.686, 1.889], [7.546, 4.006, 8.822], [4.491, 1.611, 0.112], [7.376, 7.208, 4.595], [0.847, 0.915, 2.674], [2.402, 9.487, 7.667], [6.823, 9.46, 1.575], [9.749, 0.031, 6.505], [7.866, 2.303, 1.626], [6.41, 8.68, 7.777], [2.193, 4.324, 4.79], [5.781, 5.666, 1.428], [8.552, 3.543, 4.872], [0.106, 1.807, 9.985]]}}, "run_times": ["melt and quench on the learned potential PET-MAD-S 1.6 (with VASP's single points, to correct its pressure), 6 runs (96 to 104 atoms): 4,412 to 11,951 s each on 4 vCPUs (AMD EPYC).", "r²SCAN+rVV10 relaxation in VASP, 6 runs (96 to 104 atoms): 299 to 509 s each on 16 vCPUs (AMD EPYC).", "r²SCAN response to a field in VASP, 4 runs (96 to 104 atoms): 682 to 3,179 s each on 16 vCPUs (AMD EPYC, Intel Xeon).", "r²SCAN+rVV10 force constants in VASP, 4 runs (96 to 104 atoms): 408 to 770 s each on 16 vCPUs (AMD EPYC, Intel Xeon).", "r²SCAN+rVV10 elastic constants in VASP, 6 runs (96 to 104 atoms): 674 to 1,360 s each on 16 vCPUs (AMD EPYC).", "HSE06 levels in VASP, 4 runs (96 to 104 atoms): 152 to 299 s each on 16 vCPUs (AMD EPYC).", "r²SCAN optical spectrum in VASP, 4 runs (96 to 104 atoms): 585 to 991 s each on 16 vCPUs (AMD EPYC)."]}